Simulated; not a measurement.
{"formula": "TiCo4In", "space_group": "F-43m", "property": "magnetic ground state among collinear orders", "method": {"name": "r²SCAN", "program": "dft", "known_error": "On metals of V to Ni other than oxides and halides in our tests, it told rightly whether a magnet has a net moment or is an antiferromagnet in 82 of 96, made strong magnets' net moments 14% too large on average, and gave moments to 13 of 22 that have no magnetic order. Its competing phases and elements may have used any of our builds. Put on one zero, their energies agreed within 0.13 meV per atom in nine of ten, but about one magnetic run in fifty ended in another state."}, "notes": ["The moments are spins alone, and a site's is that within a sphere whose radius is about 0.4 of its atom's shortest bond.", "Moments that are too large can reverse the polarisation's sign, as they do in iron.", "r²SCAN puts the magnetic metals Cr, Fe and Co too low in energy beside many of their compounds, so one that has been made can seem unstable, most of all where that element is among its competing phases.", "In our tests r²SCAN made most magnetic metals' net moments too large, a few by over half. A weak moment can be several times too large, and even a large one may not be real."], "caution": "Some of these results are doubtful; see the notes after them.", "structure": {"cell": {"a": 6.814}, "sites": [["Ti", "4a", 0, 0, 0], ["Co", "16e", 0.6259, 0.6259, 0.6259], ["In", "4c", 0.25, 0.25, 0.25]], "relaxed_in": "r²SCAN", "starting_structure": "a calculated one from the Alexandria database"}, "values": {"magnetic_order": "ferrimagnetic", "kind_of_order_is_decided_in_this_method": true, "net_moment_μB_per_formula_unit": 6.22, "magnetisation_T": 0.92, "site_moments_μB": {"Ti": -0.69, "Co": 1.86}, "spin_polarisation_at_fermi_level_percent": -33, "list_of_orders": [{"order": "the ground state's order (spins opposed in none of the Co–Co pairs at 2.39 Å, none at 2.43 Å and all of the Co–Ti pairs at 2.82 Å)", "energy_meV_per_magnetic_atom": 0}, {"order": "spins opposed in none of the Co–Co pairs at 2.39 Å, half at 2.43 Å and 3/4 of the Co–Ti pairs at 2.82 Å (0.5 μB on Ti)", "energy_meV_per_magnetic_atom": 67}, {"order": "spins opposed in half of the Co–Co pairs at 2.39 Å and none at 2.43 Å (0.1 μB on Ti)", "energy_meV_per_magnetic_atom": 77}]}, "ground_state": {"method": "r²SCAN", "program": "dft", "energy_above_hull_meV_per_atom": 61}, "notes_on_the_results": {"notes": ["By their coarse meshes of k-points, the list's energies can be several meV off.", "The polarisation is averaged over about 0.1 eV, and is negative since it favours the minority spin.", "This is the lowest state found from 12 collinear starts. The list's distances and energies, per Co, are from rougher runs with fewer k-points, on the structure relaxed from parallel spins. Some spins of a parallel start turned over by themselves, so there is no relaxed parallel state to compare with. The list leaves out further states, from +94 up."]}}